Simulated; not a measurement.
{"formula": "Ba(O2)2", "space_group": "P2_1/c", "property": "magnetic ordering temperature, exchange couplings and magnons", "method": {"name": "r²SCAN linear response, with a classical Monte Carlo", "program": "The DFT code and UppASD 6.0.2", "known_error": "Our tests had too few crystals with such spins to give its error."}, "notes": ["These values belong to the calculated collinear order, which may well not be the real one, and another order would have others.", "The spins are turned slightly, with all the electrons free to relax, and the energy is mapped on E = −Σ J e·e over pairs of unit vectors, so a positive J favours parallel spins.", "The response is on a k-mesh of 84 points, with 212 empty bands and a smearing of 0.05 eV.", "The Curie–Weiss temperature is much rougher than an ordering temperature, and can have the wrong sign where couplings compete.", "An element's sites are numbered as they come in the structure.", "The remaining notes are on the crystal's structure and ground state.", "Where the moments lie on non-metals, the gap in r²SCAN can be far narrower than a hybrid functional's.", "r²SCAN can choose the wrong magnetic order, or give one to a crystal that really has none."], "caution": "Some of these results are doubtful; see the notes after them.", "values": {"curie_temperature_K": null}, "structure": {"cell": {"a": 4.229, "b": 10.236, "c": 8.099, "beta": 104.63}, "sites": [["Ba", "4e", 0.1848, 0.1618, 0.3193], ["O", "4e", 0.1315, 0.0728, 0.7303], ["O", "4e", 0.2267, 0.7081, 0.5076], ["O", "4e", 0.2945, 0.0129, 0.6326], ["O", "4e", 0.4209, 0.7122, 0.4024]], "relaxed_in": "r²SCAN", "starting_structure": "a calculated one from the Alexandria database"}, "ground_state": {"method": "r²SCAN", "program": "dft", "energy_above_hull_meV_per_atom": 57, "magnetic_order": "ferromagnetic", "kind_of_order_is_decided_in_this_method": false}, "notes_on_the_results": {"notes": ["None of the figures below is given as a value, since its spins lie on molecules or small clusters, whose atoms turn together, and the model takes each atom for a spin of its own.", "In this calculation it is an insulator. Its spins are O1 0.55, O2 0.51, O3 0.45 and O4 0.48 μB, as the DFT code shares out the whole cell's spin among its atoms, which gives them much of what they induce around them.", "The chief couplings in meV, each with the first atom's number of such neighbours: O1–O3 +242.3 (1 at 1.32 Å); O2–O4 +234.7 (1 at 1.32 Å); O3–O3 +2.5 (1 at 2.86 Å), +0.9 (1 at 3.10 Å); O1–O2 +2.1 (1 at 3.09 Å); O3–O4 +1.7 (1 at 3.10 Å); O2–O3 +1.3 (1 at 3.86 Å).", "All of one atom's couplings add up to: O1 +246, O2 +244, O3 +254, O4 +239 meV. The model fades them out between 7 and 14 Å, and each sum is of the faded ones, though the chief couplings are given whole.", "In the model this order is stable against every small turn, so no spiral, canting or other order lies lower.", "In a classical Monte Carlo (UppASD) it is disordered even at a twenty-fifth of the 957 K of mean field, so no ordering temperature or magnons are given. Its couplings of over a twentieth of the strongest join the spins only into small groups. The Curie–Weiss temperature is +939 K.", "With the same couplings, quantum spins that all had one S would have mean-field and Curie–Weiss temperatures (S + 1)/S times as large as these classical ones. But the model's moments differ in size, and if the real spins do too, no such factor holds.", "The remaining notes are on the crystal's structure and ground state.", "Started from a learned potential's guess instead, DFT relaxes the crystal into another form, with space group P2_1/c and 16.13 Å³ per atom, which is 14 meV per atom lower, and which the energy above the hull doesn't count."]}, "run_times": {"this_property": ["r²SCAN single point (20 atoms, 48 k-points, spin-polarised, light settings): 6 s on 16 vCPUs (AMD EPYC).", "r²SCAN single point with exchange couplings (20 atoms, 84 k-points, spin-polarised): 17 min on 16 vCPUs (AMD EPYC).", "UppASD, classical Heisenberg Monte Carlo temperature scan with the model's ground state and spin waves (16 spins and 4,354 couplings per cell, supercells of some thousands of spins): 13 s on 16 vCPUs (AMD EPYC).", "Together these used 4.7 vCPU-hours."]}}